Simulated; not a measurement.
{"formula": "SrAgSF", "space_group": "P4/nmm", "property": "point defect", "of": {"defect": "S on F's site"}, "method": {"name": "HSE06 supercell at one k-point, with the atoms held where r²SCAN left them after a search in PBEsol, and corrected for its size", "program": "VASP 6.6.1, with our DFT code for the band gap and the permittivities, and pydefect 0.10.1 for the correction", "known_error": "This sort of defect wasn't checked systematically, but donors' levels deeper than 0.1 eV were 0.3 eV from measured ones on average, and anion vacancies' 0.5 eV."}, "notes": ["Charges from +1 to −1 were calculated, in a supercell of 64 atoms whose images lie 11.5 Å apart. There, at one mean-value k-point, away from Γ, VASP relaxed ten defect structures with PBEsol, and then, with r²SCAN, the best at each charge that the defect held. A relaxation stops, often at its first step in the second functional, once it is predicted to gain under 4 meV more in the first or 8 meV in the second, and that gain is counted. One that runs out of steps may have up to 50 meV left. The size correction (after Kumagai and Oba) uses a static permittivity of 11 to 26 by axis.", "Only the nearest neighbours are listed, so longer bonds may be left out.", "The remaining notes are on the crystal's structure and ground state.", "r²SCAN puts Cu's and Ag's filled d levels too high, so such a compound's gap is typically 0.6 to 1.1 eV too narrow, and can close."], "caution": "Some of these results are doubtful; see the notes after them.", "structure": {"origin_choice": 2, "cell": {"a": 4.066, "c": 9.117}, "sites": [["Ag", "2a", 0.75, 0.25, 0], ["Sr", "2c", 0.25, 0.25, 0.345], ["S", "2c", 0.25, 0.25, 0.8067], ["F", "2b", 0.75, 0.25, 0.5]], "relaxed_in": "r²SCAN", "starting_structure": "a calculated one from the Materials Project"}, "values": {"host_band_gap_eV": 2.32, "stable_charges": [1, -1], "transition_levels": [{"charges": "+1/-1", "above_valence_band_eV": 0.94, "below_conduction_band_eV": 1.37}]}, "ground_state": {"method": "r²SCAN", "program": "our DFT code", "energy_above_hull_meV_per_atom": 0, "magnetic_order": "none"}, "notes_on_the_results": {"notes": ["The perfect crystal gains by a distortion that a defect or a carrier set off in another calculation, so it is probably unstable at 0 K, and these numbers are for the undistorted form.", "VASP then ran HSE06 on four of the defect's structures and on the perfect cell, with the atoms held. Those are the states that were stable in r²SCAN or might become so, and the hybrid hasn't tested any other charge. The valence-band top is the perfect cell's highest level, moved by r²SCAN's step from its k-point to the true top, and the gap of 2.3 eV is HSE06's by our DFT code.", "As the Fermi level rises through the gap, the defect's charge goes from +1 to −1. (+1/−1) lies 0.94 eV above the valence-band top and 1.37 eV below the conduction-band bottom. It takes more than one electron at once (negative U), and there the charge 0 lies 0.44 eV higher.", "Counting from the valence-band top, the study from r²SCAN's energies, in the same gap, has (+1/−1) at 0.93 eV.", "At a charge of −1, it has 4 Sr at 2.66 Å and 4 F at 3.04 Å, where F had 4 Sr at 2.48 Å and 4 F at 2.88 Å. At a charge of +1, it has 1 S at 2.12 Å and 2 F at 2.85 Å, where F had 4 Sr at 2.48 Å and 4 F at 2.88 Å (of which 4 Sr are now 2.69 to 3.24 Å away and 2 F are now 3.31 Å away), and lies 0.9 Å off the site.", "Another form of this crystal is 3 meV per atom lower, so this one may be unstable to a distortion that this supercell can't hold."]}, "run_times": {"this_property": ["Our DFT code, r²SCAN single point (8 atoms, 64 k-points): 5 s on 4 vCPUs (AMD EPYC).", "Our DFT code, HSE06 single point (8 atoms, 64 k-points): 16 s on 16 vCPUs (AMD EPYC).", "Our DFT code, r²SCAN single point with band energies (8 atoms, 128 k-points, bands at 4 k-points): 7 s on 4 vCPUs (AMD EPYC).", "Our DFT code, r²SCAN DFPT Γ-point phonons, permittivity and Born charges with their ground state (8 atoms, 100 k-points, further k-points of its own for the field's response): 27 s on 16 vCPUs (AMD EPYC).", "Our DFT code, r²SCAN DFPT Γ-point phonons with their ground state (8 atoms, 384 k-points): 41 s on 16 vCPUs (AMD EPYC).", "pydefect, finite-size charge corrections, 18 runs: 2 to 5 s each on 4 vCPUs, summing to 53 s.", "Its runs, timed or not, include those on the perfect crystal, and the semilocal search for the defect's structures."]}}